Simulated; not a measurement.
{"series": "Guests put into the same voids of amorphous Mo₂C, in which only the guest changes", "guest": "Zr", "host": "amorphous Mo₂C", "what": "One extra Zr atom, put in turn into each cell's roomiest void and the roomiest that lies 4.5 Å or more from that, and the lowest way that was found out of the place in which it comes to rest. That can be the site of a host atom, which it has pushed away. These are single hops, often uphill or with neighbours moving too, and not a path across the film.", "method": "Plane-wave PAW DFT in our DFT code, in neutral cells at the host's own lattice, with a Gaussian smearing of 0.1 eV and no vibrational terms. r²SCAN relaxed the atoms to about 0.025 eV/Å, and ran climbing-image elastic bands to 0.06, at the one k-point (¼, ¼, ¼) and without the program's default test that a top has only one unstable direction. Its energies are single points with a search for lower electronic states, on a shifted 2×2×2 mesh, with a smooth cutoff centred on 510 eV, and are extrapolated to no smearing. PBEsol and RPBE have the same structures, scaled to the host's volume in that functional, with no relaxation or search of their own, so a very low barrier can come out negative. They start from r²SCAN's state, or for a foreign guest from V to Ni afresh, with a moment on it.", "search": "The learned potential PET-MAD-S 1.6 let the guest fall, up to six times, to any lower state that it found within 2 Å or behind a barrier under 0.3 eV. It then pulled it in up to 16 directions until it rested in a well 2 Å or more away, and relaxed up to six of those paths. r²SCAN ran up to four of the lowest. From r²SCAN's start, another learned potential then made bands to up to 32 points around the guest, and r²SCAN ran up to three of the lowest. Where r²SCAN met a lower start, both searches proposed again from there, for up to six rounds in all. r²SCAN's lowest band from the last start that moves the guest 1.8 Å or more is given, with any that ends in a well preferred.", "definitions": "The solution energy is the cell's with the guest, less the host's and that of an atom of the guest's element. Where the host relaxed to a lower state once the guest was taken out, that state is the reference (host_settled_by_eV). The barrier is the path's top over its start, and the top over the element is the sum of those two. Any settling of the glass along the path counts in its top and end. An element's reference is its crystal, relaxed in each functional: hexagonal close-packed Zr. A rate is (kT/h) exp(−barrier/kT), with that prefactor assumed, for a guest that is already at the start. It ignores the hop back, and so is no rate of diffusion. Neighbours lie within 0.45 Å of the sum of the two covalent radii. Charges and volumes are Bader's, and are null where the program warned of unstable basins at or beside the guest, and for Be, whose charges proved erratic. Moments are Hirshfeld's, and in a host that is otherwise no magnet a small one on the cell alone may be an artefact. atoms_near lists those within 3.6 Å of the guest, by their x, y and z from it in Å. band is at the one k-point, and gives each image's distance of the guest from its start in Å, and its energy in eV. Of the other bands, an unfinished one was usually stopped as too high, so its top is no saddle, and one to no well ends under 0.05 eV below its top. band's_warnings are the program's own codes. estimated_change_at_a_relaxed_volume_eV comes from the pressures and the bulk modulus, and isn't included in any value.", "lab_check": "This missed its check. It rests on three loose measurements of Cu's activation energy, with a mark of 25% on average. The last probably includes the energy of solution, and our mean top over the element is 58% under it. We found no value that we could use for amorphous Ta–N, Ta–Si–N, Ti–Si–N, W–N or a carbide. In 32 scored cases in metallic glasses the same barrier was on average 53% off, and too low in all. So these single hops' barriers and rates shouldn't be taken for those of long-range diffusion. No solution energy was checked.", "known_errors": "Sites differ, so in nitrides and carbides a case's mean solution energy has a standard error of about 0.24 eV (34% of its typical size), and its mean barrier one of 0.23 eV (18%). In other hosts those are 0.16 eV (26%) and 0.18 eV (16%). A missed path leaves a barrier too high, and a missed site leaves a solution energy too high and usually its barrier too low. A settling of the glass that no run exposed counts as binding, and leaves a solution energy too low. The later rounds of the search lowered the first round's top by over 0.1 eV in 161 of 791 voids. In 5% of hops the motion across the top is chiefly the host's, so the barrier of the guest's own step may differ. In 15 cases, a search twice as hard from another seed moved 90 solution energies by a mean of 0.24 eV (31% of their mean size): 22 down and 14 up by over 0.1 eV, and at worst by 2.0. It moved 88 barriers by a mean of 0.29 eV (22% of their mean size): 22 down and 24 up by over 0.1 eV, and at worst by 2.5. It moved those 15 cases' mean barriers by a mean of 0.16 eV (12% of their mean size). Going from the one k-point to the mesh moved 1309 barriers of voids and vacancies by a mean of 0.05 eV (5% of their mean size), and a 3×3×3 mesh then moved 16 voids' barriers by a mean of 0.02 eV (1% of their mean size). VASP's r²SCAN, on the same structures, differed from 23 barriers by a mean of 0.005 eV (0.5% of their mean size). The test of a top's order left 13 voids' barriers unchanged, 12 of them in metallic glasses. Three more, in trial cells of nitrides, gave no comparison, as the repeat found a lower start. No larger cell was tried.", "the_host": {"cells": "3 periodic cells with no surface, chosen from four or five for a low energy and no strong Bragg peak, though so small a cell can be partly ordered or demixed. Learned potentials quenched them from the melt (NEP89, under 1 GPa, at about 40 and 200 K/ps). The learned PET-MAD-S 1.6 annealed each briefly and kept whichever of 470 or more local disturbances, swaps of unlike atoms among them, lowered it, and r²SCAN relaxed it to about zero stress. Such a glass can still settle further, and a deposited film can be more porous, less pure or crystalline.", "atoms_in_a_cell": {"C": 36, "Mo": 72}, "in_r²SCAN_without_spin": {"density_g_cm3": 9.02, "one_cell's_rough_bulk_modulus_GPa": 280, "states_at_the_Fermi_level_per_eV_and_atom": 0.53, "mean_Bader_charges_e": {"C": -1.48, "Mo": 0.74}}}, "over_the_voids": {"solution_energy_eV": {"count": 6, "mean": {"r²SCAN": 0.09, "PBEsol": 0.05, "RPBE": 0.2}, "r²SCAN's_range": [-1.3, 1.6], "r²SCAN's_standard_error": 0.49, "methods'_agreement_beyond_0.05_eV": {"on_each_member's_sign": {"agree": 6, "disagree": 0}, "on_each_pair's_order": {"agree": 13, "disagree": 1, "too_close_to_tell": 1}}}, "barrier_eV": {"count": 6, "mean": {"PBEsol": 3.53, "RPBE": 3.33}, "r²SCAN's_range": [2.09, 5.05], "r²SCAN's_standard_error": 0.47, "methods'_agreement_beyond_0.05_eV": {"on_each_member's_sign": {"agree": 6, "disagree": 0}, "on_each_pair's_order": {"agree": 15, "disagree": 0}}}, "top_over_the_element_eV": {"count": 6, "mean": {"r²SCAN": 3.61, "PBEsol": 3.59, "RPBE": 3.53}, "r²SCAN's_range": [5.16], "r²SCAN's_standard_error": 0.49, "methods'_agreement_beyond_0.05_eV": {"on_each_member's_sign": {"agree": 6, "disagree": 0}, "on_each_pair's_order": {"agree": 15, "disagree": 0}}}}, "voids": [{"cell": 1, "took_the_site_of_a_host_atom": "Mo", "solution_energy_eV": {"r²SCAN": 0.11, "PBEsol": 0.6, "RPBE": 0.45}, "barrier_eV": {"r²SCAN": 5.05, "PBEsol": 5.21, "RPBE": 4.69}, "top_over_the_element_eV": {"r²SCAN": 5.16, "PBEsol": 5.81, "RPBE": 5.13}, "end_over_start_eV": {"r²SCAN": 4.79, "PBEsol": 4.92, "RPBE": 4.42}, "log10_of_the_hop's_rate_per_s": {"100 °C": {"r²SCAN": -55.3, "PBEsol": -57.4, "RPBE": -50.4, "spread": 7.0}, "400 °C": {"r²SCAN": -24.6, "PBEsol": -25.8, "RPBE": -21.9, "spread": 3.9}}, "in_r²SCAN": {"start's_distance_from_the_void_Å": 1.8, "at_the_start": {"neighbours": {"C": {"count": 5, "shortest_Å": 2.16, "mean_Å": 2.45}, "Mo": {"count": 13, "shortest_Å": 2.8, "mean_Å": 3.2}}, "charge_e": 1.77, "volume_Å³": 12.4, "moment_μB": 0.0}, "host_atoms_displaced_over_1_Å_at_the_start": {"C": 2, "Mo": 1}, "rise_in_the_cell's_pressure_on_insertion_GPa": 5.14, "estimated_change_at_a_relaxed_volume_eV": {"solution_energy": -0.39, "barrier": -0.55}, "at_the_top": {"neighbours": {"C": {"count": 5, "shortest_Å": 2.07, "mean_Å": 2.46}, "Mo": {"count": 10, "shortest_Å": 2.69, "mean_Å": 3.03}}, "charge_e": 1.68, "volume_Å³": 11.9, "moment_μB": 0.0}, "moving_most_across_the_top": "the guest", "at_the_end": {"neighbours": {"C": {"count": 4, "shortest_Å": 2.1, "mean_Å": 2.3}, "Mo": {"count": 11, "shortest_Å": 2.64, "mean_Å": 3.0}}, "charge_e": 1.62, "volume_Å³": 11.5, "moment_μB": 0.0}, "jump_Å": 2.36, "neighbours_left_behind": 10, "other_atoms_that_moved_over_1_Å": [], "band": [[0.0, 0.0], [0.1, 0.18], [0.2, 0.22], [0.3, 0.0], [0.2, 0.05], [0.3, 1.01], [0.7, 2.15], [1.0, 2.96], [1.4, 4.17], [2.0, 4.9], [2.4, 4.7]], "other_bands'_tops_eV": ["4.90"], "moved_with_spin": false, "rise_in_the_cell's_pressure_from_start_to_top_GPa": 2.81}}, {"cell": 1, "solution_energy_eV": {"r²SCAN": 0.33, "PBEsol": 0.39, "RPBE": 0.49}, "barrier_eV": {"r²SCAN": 2.09, "PBEsol": 2.16, "RPBE": 1.95}, "top_over_the_element_eV": {"r²SCAN": 2.43, "PBEsol": 2.54, "RPBE": 2.45}, "end_over_start_eV": {"r²SCAN": -0.02, "PBEsol": 0.04, "RPBE": -0.05}, "log10_of_the_hop's_rate_per_s": {"100 °C": {"r²SCAN": -15.4, "PBEsol": -16.2, "RPBE": -13.5, "spread": 2.7}, "400 °C": {"r²SCAN": -2.5, "PBEsol": -3.0, "RPBE": -1.5, "spread": 1.5}}, "in_r²SCAN": {"start's_distance_from_the_void_Å": 0.6, "at_the_start": {"neighbours": {"C": {"count": 3, "shortest_Å": 2.25, "mean_Å": 2.41}, "Mo": {"count": 11, "shortest_Å": 2.65, "mean_Å": 2.93}}, "charge_e": 1.32, "volume_Å³": 12.4, "moment_μB": 0.0, "atoms_near": "C -0.16 2.22 -0.37; C 1.02 -2.00 -0.94; C -0.20 -1.61 1.95; Mo -1.17 -2.38 0.03; Mo 1.04 0.12 2.45; Mo 2.27 -0.17 -1.43; Mo -1.88 -0.04 2.00; Mo -0.28 -1.43 -2.45; Mo -2.26 1.70 -0.47; Mo 1.86 2.28 0.31; Mo 0.26 1.84 -2.35; Mo 1.76 -2.24 1.05; C -2.80 -1.24 0.40; Mo -0.71 2.68 1.60"}, "host_atoms_displaced_over_1_Å_at_the_start": {"C": 1}, "rise_in_the_cell's_pressure_on_insertion_GPa": 4.05, "estimated_change_at_a_relaxed_volume_eV": {"solution_energy": -0.24, "barrier": -0.13}, "at_the_top": {"neighbours": {"C": {"count": 3, "shortest_Å": 2.23, "mean_Å": 2.38}, "Mo": {"count": 12, "shortest_Å": 2.58, "mean_Å": 3.06}}, "charge_e": 1.42, "volume_Å³": 12.5, "moment_μB": 0.0, "atoms_near": "C 1.18 1.90 0.03; C -1.29 -1.90 0.73; C -2.42 0.54 -0.29; Mo -1.07 2.35 -0.03; Mo -0.31 -0.55 2.62; Mo -1.87 -1.44 -1.37; Mo 0.65 -2.62 0.56; Mo 1.71 1.37 -1.89; Mo 1.28 -1.88 -1.83; Mo -0.37 0.25 -3.01; Mo 0.71 2.19 2.10; Mo -2.83 -0.69 1.46; Mo 2.34 -0.32 2.33"}, "moving_most_across_the_top": "Mo, 2.6 Å from the guest", "at_the_end": {"neighbours": {"C": {"count": 3, "shortest_Å": 2.19, "mean_Å": 2.26}, "Mo": {"count": 14, "shortest_Å": 2.8, "mean_Å": 3.17}}, "charge_e": 1.66, "volume_Å³": 12.3, "moment_μB": 0.0}, "jump_Å": 2.26, "neighbours_left_behind": 5, "other_atoms_that_moved_over_1_Å": ["Mo 2.5", "Mo 2.4", "Mo 2.1", "C 1.1"], "band": [[0.0, 0.0], [0.1, 0.59], [0.3, 1.64], [0.6, 1.85], [1.1, 2.19], [1.6, 2.25], [1.9, 1.94], [2.0, 1.39], [2.1, 0.72], [2.2, 0.28], [2.3, -0.01]], "moved_with_spin": false, "rise_in_the_cell's_pressure_from_start_to_top_GPa": 0.93}}, {"cell": 2, "took_the_site_of_a_host_atom": "Mo", "solution_energy_eV": {"PBEsol": 0.71, "RPBE": 0.97}, "barrier_eV": {"PBEsol": 3.62, "RPBE": 3.47}, "top_over_the_element_eV": {"PBEsol": 4.33, "RPBE": 4.44}, "end_over_start_eV": {"PBEsol": 2.01, "RPBE": 1.87}, "log10_of_the_hop's_rate_per_s": {"100 °C": {"r²SCAN": -36.7, "PBEsol": -36.0, "RPBE": -34.0, "spread": 2.7}, "400 °C": {"r²SCAN": -14.3, "PBEsol": -14.0, "RPBE": -12.9, "spread": 1.4}}, "in_r²SCAN": {"start's_distance_from_the_void_Å": 1.6, "at_the_start": {"neighbours": {"C": {"count": 3, "shortest_Å": 2.48, "mean_Å": 2.55}, "Mo": {"count": 14, "shortest_Å": 2.7, "mean_Å": 3.23}}, "charge_e": 1.51, "volume_Å³": 14.1, "moment_μB": 0.0, "atoms_near": "C 1.54 1.60 -1.11; C -0.40 -0.83 -2.35; C 0.25 0.82 2.49; Mo 1.84 1.58 1.19; Mo -2.24 0.11 -1.56; Mo -0.92 -1.01 2.68; Mo -2.03 -2.22 0.47; Mo 1.38 -2.01 -1.85; Mo 3.00 0.01 -1.01; Mo 2.59 -1.48 1.10; Mo 0.84 0.68 -3.10; Mo 0.42 3.26 -0.49; Mo -2.22 2.53 -0.11; Mo -1.30 -2.64 -1.91; Mo -1.68 1.62 2.67; Mo 0.73 -3.47 0.44"}, "host_atoms_displaced_over_1_Å_at_the_start": {"C": 1, "Mo": 4}, "rise_in_the_cell's_pressure_on_insertion_GPa": 3.98, "estimated_change_at_a_relaxed_volume_eV": {"solution_energy": -0.23, "barrier": -0.08}, "at_the_top": {"neighbours": {"C": {"count": 3, "shortest_Å": 2.18, "mean_Å": 2.39}, "Mo": {"count": 10, "shortest_Å": 2.67, "mean_Å": 2.89}}, "charge_e": 1.29, "volume_Å³": 12.9, "moment_μB": 0.0}, "moving_most_across_the_top": "C, 2.6 Å from the guest", "at_the_end": {"neighbours": {"C": {"count": 3, "shortest_Å": 2.22, "mean_Å": 2.27}, "Mo": {"count": 13, "shortest_Å": 2.66, "mean_Å": 3.16}}, "charge_e": 1.6, "volume_Å³": 12.7, "moment_μB": 0.0}, "jump_Å": 3.32, "neighbours_left_behind": 10, "other_atoms_that_moved_over_1_Å": ["C 2.8", "Mo 2.4", "Mo 2.3", "Mo 1.1"], "band": [[0.0, 0.0], [0.1, 0.82], [0.2, 1.1], [0.3, 1.49], [0.6, 2.02], [1.5, 2.78], [1.9, 2.92], [2.3, 3.51], [2.9, 2.87], [3.2, 2.56], [3.3, 1.64]], "other_bands'_tops_eV": ["4.04", "1.42 (to no well)", "5.63 (unfinished)"], "moved_with_spin": false, "rise_in_the_cell's_pressure_from_start_to_top_GPa": 0.6}}, {"cell": 2, "solution_energy_eV": {"r²SCAN": 1.6, "PBEsol": 1.35, "RPBE": 1.64}, "barrier_eV": {"r²SCAN": 2.31, "PBEsol": 2.47, "RPBE": 2.25}, "top_over_the_element_eV": {"r²SCAN": 3.91, "PBEsol": 3.82, "RPBE": 3.89}, "end_over_start_eV": {"r²SCAN": 0.58, "PBEsol": 0.83, "RPBE": 0.58}, "log10_of_the_hop's_rate_per_s": {"100 °C": {"r²SCAN": -18.4, "PBEsol": -20.4, "RPBE": -17.5, "spread": 2.9}, "400 °C": {"r²SCAN": -4.2, "PBEsol": -5.3, "RPBE": -3.7, "spread": 1.6}}, "in_r²SCAN": {"start's_distance_from_the_void_Å": 0.9, "at_the_start": {"neighbours": {"C": {"count": 5, "shortest_Å": 2.25, "mean_Å": 2.54}, "Mo": {"count": 11, "shortest_Å": 2.66, "mean_Å": 2.99}}, "charge_e": 1.51, "volume_Å³": 12.0, "moment_μB": 0.0}, "host_atoms_displaced_over_1_Å_at_the_start": {"Mo": 1}, "rise_in_the_cell's_pressure_on_insertion_GPa": 3.44, "estimated_change_at_a_relaxed_volume_eV": {"solution_energy": -0.17, "barrier": -0.17}, "at_the_top": {"neighbours": {"C": {"count": 3, "shortest_Å": 2.24, "mean_Å": 2.33}, "Mo": {"count": 12, "shortest_Å": 2.47, "mean_Å": 3.08}}, "charge_e": 1.39, "volume_Å³": 12.5, "moment_μB": 0.0, "atoms_near": "C 0.07 0.72 -2.12; C -1.29 -0.86 1.69; C -0.19 -2.38 -0.56; Mo 0.44 2.08 1.27; Mo -0.71 -1.23 -2.25; Mo 1.88 -1.76 -0.71; Mo 0.55 -2.01 1.79; Mo -0.70 2.41 -1.33; Mo -2.51 0.77 1.27; Mo -2.08 -2.19 0.19; C 2.88 0.12 -1.29; C -1.72 2.57 0.70; C 2.56 -1.63 1.30; Mo 2.19 0.33 2.45; C 1.08 3.25 -0.56; Mo 1.86 2.02 -2.18; Mo 2.89 1.98 0.21"}, "moving_most_across_the_top": "the guest", "at_the_end": {"neighbours": {"C": {"count": 6, "shortest_Å": 2.23, "mean_Å": 2.56}, "Mo": {"count": 11, "shortest_Å": 2.49, "mean_Å": 2.96}}, "charge_e": 1.47, "volume_Å³": 11.6, "moment_μB": 0.0}, "jump_Å": 2.63, "neighbours_left_behind": 7, "other_atoms_that_moved_over_1_Å": ["Mo 1.6", "Mo 1.4"], "band": [[0.0, 0.0], [0.1, 0.12], [0.1, 0.08], [0.4, 1.06], [1.2, 1.84], [1.7], [2.2, 1.83], [2.5, 1.45], [2.6, 1.05], [2.6, 0.5], [2.6, 0.31]], "other_bands'_tops_eV": ["2.04", "2.04", "2.08", "2.37 (unfinished)"], "moved_with_spin": false, "rise_in_the_cell's_pressure_from_start_to_top_GPa": 1.37}}, {"cell": 3, "doubts": ["Some of these results are doubtful; see the notes after them."], "solution_energy_eV": {"r²SCAN": -1.26, "PBEsol": -1.22, "RPBE": -1.18}, "end_over_start_eV": {"PBEsol": 3.87, "RPBE": 3.83}, "log10_of_the_hop's_rate_per_s": {"100 °C": {"r²SCAN": -47.6, "PBEsol": -44.6, "RPBE": -45.8, "spread": 3.0}, "400 °C": {"r²SCAN": -20.4, "PBEsol": -18.7, "RPBE": -19.4, "spread": 1.7}}, "in_r²SCAN": {"start's_distance_from_the_void_Å": 0.9, "at_the_start": {"neighbours": {"C": {"count": 5, "shortest_Å": 2.28, "mean_Å": 2.35}, "Mo": {"count": 12, "shortest_Å": 2.86, "mean_Å": 3.19}}, "charge_e": 1.83, "volume_Å³": 12.3, "moment_μB": 0.0}, "host_atoms_displaced_over_1_Å_at_the_start": {"Mo": 3}, "rise_in_the_cell's_pressure_on_insertion_GPa": 5.13, "estimated_change_at_a_relaxed_volume_eV": {"solution_energy": -0.38, "barrier": 0.14}, "at_the_top": {"neighbours": {"C": {"count": 4, "shortest_Å": 2.14, "mean_Å": 2.35}, "Mo": {"count": 11, "shortest_Å": 2.65, "mean_Å": 3.12}}, "charge_e": 1.6, "volume_Å³": 12.4, "moment_μB": 0.0, "atoms_near": "C -1.35 -1.66 -0.01; C 2.02 0.76 0.81; C -1.29 0.66 1.92; C 1.32 -1.36 -1.74; Mo 0.69 0.51 -2.51; Mo -1.94 1.97 0.32; Mo -1.03 -1.54 2.16; Mo 2.03 -1.02 1.84; Mo 0.81 2.42 1.60; Mo 0.21 -3.13 -0.10; Mo -1.73 -1.57 -2.12; Mo 3.06 -0.45 -0.78; Mo -1.86 1.64 -2.39; Mo 0.42 3.26 -1.29"}, "moving_most_across_the_top": "C, 4.4 Å from the guest", "at_the_end": {"neighbours": {"C": {"count": 4, "shortest_Å": 2.15, "mean_Å": 2.38}, "Mo": {"count": 10, "shortest_Å": 2.61, "mean_Å": 3.08}}, "charge_e": 1.57, "volume_Å³": 12.7, "moment_μB": 0.0}, "jump_Å": 3.12, "neighbours_left_behind": 11, "other_atoms_that_moved_over_1_Å": ["Mo 2.2", "Mo 1.3", "Mo 1.1", "C 1.0"], "band": [[0.0, 0.0], [0.1, 2.29], [0.2, 2.0], [0.2, 3.95], [0.2, 3.85], [0.5, 2.33], [1.8, 3.43], [2.2, 3.42], [2.9, 4.15], [3.0, 4.58], [3.1, 4.09]], "other_bands'_tops_eV": ["7.02", "7.94 (unfinished)"], "moved_with_spin": false, "rise_in_the_cell's_pressure_from_start_to_top_GPa": -1.01}, "notes_on_the_results": {"doubts": ["The motion across the top is chiefly that of other atoms, so the barrier of the hopping atom's own step may differ."]}}, {"cell": 3, "took_the_site_of_a_host_atom": "Mo", "doubts": ["Some of these results are doubtful; see the notes after them."], "solution_energy_eV": {"r²SCAN": -1.3, "PBEsol": -1.5, "RPBE": -1.15}, "end_over_start_eV": {"RPBE": 3.09}, "log10_of_the_hop's_rate_per_s": {"100 °C": {"r²SCAN": -34.6, "PBEsol": -34.2, "RPBE": -31.3, "spread": 3.3}, "400 °C": {"r²SCAN": -13.2, "PBEsol": -13.0, "RPBE": -11.3, "spread": 1.9}}, "in_r²SCAN": {"start's_distance_from_the_void_Å": 1.9, "at_the_start": {"neighbours": {"C": {"count": 4, "shortest_Å": 2.37, "mean_Å": 2.47}, "Mo": {"count": 13, "shortest_Å": 2.76, "mean_Å": 3.1}}, "charge_e": 1.63, "volume_Å³": 12.7, "moment_μB": 0.0, "atoms_near": "C 0.17 2.16 0.98; C -1.81 -0.02 1.59; C -1.65 0.51 -1.76; C 2.55 -0.31 0.52; Mo -1.41 -1.71 -1.64; Mo 2.45 0.28 -1.49; Mo -0.17 0.12 2.97; Mo 2.26 1.56 1.22; Mo -1.53 2.50 -0.86; Mo 1.14 2.67 -1.01; Mo -3.14 0.10 -0.17; Mo 1.11 -1.78 -2.37; Mo -2.02 -2.05 1.34; Mo -1.82 2.03 1.75; Mo 0.21 -3.23 0.43; Mo 1.92 -1.52 2.16; Mo 0.15 0.97 -3.12"}, "host_atoms_displaced_over_1_Å_at_the_start": {"Mo": 2}, "rise_in_the_cell's_pressure_on_insertion_GPa": 2.9, "estimated_change_at_a_relaxed_volume_eV": {"solution_energy": -0.12, "barrier": -0.12}, "at_the_top": {"neighbours": {"C": {"count": 2, "shortest_Å": 2.28, "mean_Å": 2.3}, "Mo": {"count": 11, "shortest_Å": 2.61, "mean_Å": 2.91}}, "charge_e": 1.29, "volume_Å³": 12.6, "moment_μB": 0.0}, "moving_most_across_the_top": "Mo, 4.8 Å from the guest", "at_the_end": {"neighbours": {"C": {"count": 2, "shortest_Å": 2.33, "mean_Å": 2.34}, "Mo": {"count": 11, "shortest_Å": 2.6, "mean_Å": 2.91}}, "charge_e": 1.26, "volume_Å³": 12.6, "moment_μB": 0.0}, "jump_Å": 2.58, "neighbours_left_behind": 9, "other_atoms_that_moved_over_1_Å": ["Mo 2.6", "Mo 2.4", "Mo 1.6", "Mo 1.4", "C 1.2"], "band": [[0.0, 0.0], [0.1, 0.6], [0.2, 1.76], [0.4, 2.22], [1.2, 2.7], [1.6, 3.19], [1.8, 2.82], [2.0, 2.8], [2.2, 3.37], [2.4, 3.6], [2.6, 3.34]], "other_bands'_tops_eV": ["4.40 (unfinished)", "7.29 (unfinished)", "7.76 (unfinished)"], "moved_with_spin": false, "rise_in_the_cell's_pressure_from_start_to_top_GPa": 1.2}, "notes_on_the_results": {"doubts": ["The motion across the top is chiefly that of other atoms, so the barrier of the hopping atom's own step may differ."]}}], "run_times": ["a search for paths on the learned potential PET-MAD-S 1.6 (109 atoms): 3,368 s on 16 vCPUs (AMD EPYC).", "r²SCAN relaxations and elastic bands in our DFT code, for a guest in a void, 14 runs (109 atoms): 12 to 140 s each on one H100.", "searches for saddles and their ends with a learned potential, and not DFT, 7 runs (109 atoms): 18 to 60 s each on one shared H100.", "a search for paths on the learned potential PET-MAD-S 1.6, 3 runs (109 atoms): 664 to 3,028 s each on 4 vCPUs (AMD EPYC).", "searches for lower electronic states, and single points in r²SCAN, PBEsol and RPBE, in our DFT code, 8 runs (108 to 109 atoms): 29 to 89 s each on one H100.", "r²SCAN relaxation of an element's crystal in our DFT code (2 atoms): 12 s on 8 vCPUs (AMD EPYC).", "PBEsol relaxation of an element's crystal in our DFT code (2 atoms): 8 s on 8 vCPUs (AMD EPYC).", "RPBE relaxation of an element's crystal in our DFT code (2 atoms): 9 s on 8 vCPUs (AMD EPYC).", "searches for lower electronic states, and single points in r²SCAN, PBEsol and RPBE, in our DFT code (108 atoms): 27 s on one H200."]}